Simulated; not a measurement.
{"formula": "BaMg3Pd", "space_group": "Pm-3m", "property": "relaxed structure and formation energy", "method": {"name": "r²SCAN", "program": "dft", "known_error": "On alloys and other crystals with few anions or none in our tests, it missed measured formation enthalpies by 0.05 eV per atom and volumes by 1.5% on average. Its competing phases and elements may have used any of our builds. Put on one zero, their energies agreed within 0.13 meV per atom in nine of ten, but about one magnetic run in fifty ended in another state."}, "notes": ["A learned potential took the relaxation's first steps, and DFT finished it. No distortion of lower symmetry was looked for, except any that an order of spins or orbitals brings, so the crystal may be unstable against one.", "The hull is built from a list of measured and predicted phases of these elements, in the same method. Most of those were relaxed by a learned potential and then loosely by DFT, which in a few left the potential's cell as it was.", "In our tests the cohesive energies of 22 transition metals missed by 0.4 eV per atom on average, and a compound carries its elements' errors in proportion.", "The states at the Fermi level are averaged over about 0.1 eV.", "The formation energy is relative to bcc Ba, hcp Mg and fcc Pd (ferromagnetic in r²SCAN, unlike the real metal; the moments lower that metal by about 10 meV per Pd atom).", "Our list of phases has no other structure of this formula, so none was compared.", "r²SCAN can give a metal moments that are too large, or that the real one lacks, and can choose the wrong order."], "values": {"formation_energy_eV_per_atom": -0.33, "energy_above_hull_meV_per_atom": 30, "cohesive_energy_eV_per_atom": 2.58, "band_gap_eV": 0.0, "states_at_fermi_level_per_eV_per_atom": 0.58, "unenhanced_sommerfeld_coefficient_mJ_per_K2_per_mol_of_atoms": 1.36, "density_g_per_cm3": 3.81, "volume_Å3_per_atom": 27.64, "magnetic_order": "ferromagnetic", "kind_of_order_is_decided_in_this_method": true, "net_moment_μB_per_formula_unit": 0.49, "dimensions_of_bonding": 3, "is_polar": false, "nearest_neighbours_Å": {"Mg–Pd": 2.59, "Ba–Mg": 3.66}, "neighbours": {"Ba": "12 Mg at 3.66 Å [cuboctahedron]", "Mg": "2 Pd at 2.59 Å (180° apart), 4 Ba at 3.66 Å and 8 Mg at 3.66 Å", "Pd": "6 Mg at 2.59 Å [octahedron]"}, "lowest_mixture_of_other_formulas": [{"formula": "BaMg2Pd", "space_group": "Cmcm", "share_of_atoms": 0.48, "formation_energy_eV_per_atom": -0.43, "structure_is_by_analogy": true}, {"formula": "Mg5Pd2", "space_group": "P6_3/mmc", "share_of_atoms": 0.28, "formation_energy_eV_per_atom": -0.468, "structure_is_from": "the Materials Project"}, {"formula": "BaMg2", "space_group": "P6_3/mmc", "share_of_atoms": 0.24, "formation_energy_eV_per_atom": -0.097, "structure_is_from": "the Materials Project"}], "energy_above_that_mixture_meV_per_atom": 30}, "structure": {"cell": {"a": 5.17}, "sites": [["Ba", "1a", 0, 0, 0], ["Mg", "3c", 0, 0.5, 0.5], ["Pd", "1b", 0.5, 0.5, 0.5]], "relaxed_in": "r²SCAN", "before_relaxation": {"source": "a calculated one from the Alexandria database", "space_group": "Pm-3m", "cell": {"a": 5.197}, "sites": [["Ba", "1a", 0, 0, 0], ["Mg", "3c", 0, 0.5, 0.5], ["Pd", "1b", 0.5, 0.5, 0.5]]}}, "run_times": {"relaxation_and_ground_state": ["The learned potential PET-MAD, first guess at the structure, which DFT may not use (5 atoms): 9 s on 4 vCPUs (Intel Xeon).", "r²SCAN single point, 9 runs: from 5 s (5 atoms, 686 k-points) to 24 s (10 atoms, 128 k-points, spin-polarised, light settings) on 4 vCPUs (AMD EPYC), summing to 1.8 min.", "r²SCAN relaxation (5 atoms, 7×7×7 k-mesh, spin-polarised, 4 steps): 11 s on 4 vCPUs (AMD EPYC).", "r²SCAN single point with band energies (5 atoms, 686 k-points, bands at 78 k-points, spin-polarised): 25 s on 4 vCPUs (AMD EPYC).", "Together these used 10 vCPU-minutes."]}}